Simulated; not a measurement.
{"formula": "Zn5Se4S", "space_group": "R3m", "property": "infrared spectrum", "method": {"name": "r²SCAN, from the harmonic vibrations at Γ and the Born charges", "program": "dft", "known_error": "In our tests of r²SCAN on 200 measured infrared and Raman lines of 41 crystals, half of the frequencies were within 1.6% and nine in ten within 7%, soft ones worst, but no intensity was compared with a measurement."}, "notes": ["By symmetry, the optical modes are 9A1 + 9E, seen in both Raman and infrared spectra.", "The lines are at their harmonic, transverse frequencies. Stability away from Γ wasn't calculated. Only some are described one by one, mostly the strongest. Intensities are areas, averaged over directions and for a mole of the formula as it's written. A relative one has the largest as 100. Brackets give the direction of the field that is absorbed. Only the main shares of the kinetic energy are given. A line with no motion named may still stretch bonds.", "The remaining notes are on the crystal's structure and ground state.", "The gap in r²SCAN is typically 20 to 30% too narrow, by our tests."], "caution": "Some of these results are doubtful; see the notes after them.", "values": {"infrared_active_lines": 18, "strongest_line_cm-1": 210, "its_intensity_km_per_mol": 588, "total_intensity_km_per_mol": 1967, "highest_polar_longitudinal_frequency_cm-1": 328, "lines": [{"frequency_cm-1": 39, "symmetry": "E (⊥ c)", "relative_intensity": 0, "raman_active": true, "kinetic_energy": "Se 51%, Zn 48%"}, {"frequency_cm-1": 209, "symmetry": "A1 (∥ c)", "relative_intensity": 84, "raman_active": true, "kinetic_energy": "Zn 53%, Se 46%", "motion": "stretches Zn–Se"}, {"frequency_cm-1": 209, "symmetry": "E (⊥ c)", "relative_intensity": 44, "raman_active": true, "kinetic_energy": "Zn 52%, Se 48%", "motion": "stretches Zn–Se"}, {"frequency_cm-1": 210, "symmetry": "E (⊥ c)", "relative_intensity": 100, "raman_active": true, "kinetic_energy": "Zn 53%, Se 47%", "motion": "stretches Zn–Se"}, {"frequency_cm-1": 211, "symmetry": "E (⊥ c)", "relative_intensity": 11, "raman_active": true, "kinetic_energy": "Zn 51%, Se 49%", "motion": "stretches Zn–Se"}, {"frequency_cm-1": 211, "symmetry": "E (⊥ c)", "relative_intensity": 5, "raman_active": true, "kinetic_energy": "Se 51%, Zn 49%", "motion": "stretches Zn–Se"}, {"frequency_cm-1": 233, "symmetry": "A1 (∥ c)", "relative_intensity": 4, "raman_active": true, "kinetic_energy": "Se 53%, Zn 45%", "motion": "stretches Zn–Se"}, {"frequency_cm-1": 246, "symmetry": "E (⊥ c)", "relative_intensity": 60, "raman_active": true, "kinetic_energy": "S 73%, Zn 26%", "motion": "stretches Zn–S"}, {"frequency_cm-1": 317, "symmetry": "A1 (∥ c)", "relative_intensity": 23, "raman_active": true, "kinetic_energy": "S 78%, Zn 20%", "motion": "stretches Zn–S"}], "all_absorbing_lines_cm-1": [39, 41, 54, 61, 95, 100, 163, 171, 209, 209, 210, 211, 211, 222, 233, 244, 246, 317], "their_relative_intensities": [0, 0, 0, 0, 0, 0, 0, 1, 84, 44, 100, 11, 5, 1, 4, 0, 60, 23]}, "structure": {"cell": {"a": 3.967, "c": 48.601}, "sites": [["Zn", "3a", 0, 0, 0], ["Zn", "3a", 0, 0, 0.1978], ["Zn", "3a", 0, 0, 0.3956], ["Zn", "3a", 0, 0, 0.5988], ["Zn", "3a", 0, 0, 0.7968], ["Se", "3a", 0, 0, 0.1474], ["Se", "3a", 0, 0, 0.5484], ["Se", "3a", 0, 0, 0.7464], ["Se", "3a", 0, 0, 0.9494], ["S", "3a", 0, 0, 0.3476]], "relaxed_in": "r²SCAN", "starting_structure": "a calculated one from the Materials Project"}, "ground_state": {"method": "r²SCAN", "program": "dft", "energy_above_hull_meV_per_atom": 8, "magnetic_order": "none"}, "notes_on_the_results": {"notes": ["The second strongest line, at 209 cm⁻¹, is 84% as strong as the strongest, so a small error could make them change places.", "The Born charges, as means over directions and each element's atoms, are 2.04 for Zn, −2.00 for Se and −2.20 for S."]}, "run_times": {"this_property": ["r²SCAN DFPT Γ-point phonons, permittivity and Born charges with their ground state (10 atoms, 100 k-points, 240-point k-mesh for the field's response in a reduced basis): 7.8 min on 16 vCPUs (AMD EPYC)."]}}